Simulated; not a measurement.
{"formula": "CaPd2Cu3", "space_group": "P6/mmm", "property": "Bader charges", "method": {"name": "r²SCAN, with Bader's analysis of the density", "program": "our DFT code", "known_error": "In our tests on over 100 crystals, our DFT code's and VASP's mean charges of an element differed by 0.01 e in the median, and by about 0.3 e at most, in perchlorates, where our DFT code's match a calculation with all the electrons."}, "notes": ["A Bader charge is not an oxidation state: in a salt it's usually smaller, and in an alloy it also counts how the atoms share the space.", "Our own script averages the atoms' charges, and gives any maximum of the density on a bond between two like atoms of a non-metal or metalloid to those atoms.", "Electrons between the atoms, as in an electride, count as an atom's unless the density has a maximum there."], "values": {"mean_charges_e": {"Ca": 1.42, "Pd": -0.61, "Cu": -0.07}, "mean_basin_volumes_Å3": {"Ca": 13.2, "Pd": 18.6, "Cu": 15.0}}, "structure": {"cell": {"a": 5.096, "c": 4.241}, "sites": [["Ca", "1a", 0, 0, 0], ["Pd", "2c", "1/3", "2/3", 0], ["Cu", "3g", 0.5, 0, 0.5]], "relaxed_in": "r²SCAN", "starting_structure": "a calculated one from the Alexandria database"}, "ground_state": {"method": "r²SCAN", "program": "our DFT code", "energy_above_hull_meV_per_atom": 9, "magnetic_order": "none"}, "run_times": {"this_property": ["Our DFT code, r²SCAN single point with Bader charges (6 atoms, 1,200 k-points): 19 s on 4 vCPUs (AMD EPYC)."]}}